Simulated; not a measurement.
{"formula": "C6H5N3O3", "space_group": "P2_1/c", "property": "effective masses", "method": {"name": "r²SCAN+rVV10 without spin–orbit coupling or phonons, as the bare bands' conductivity masses, averaged over each edge's carriers at 300 K", "program": "The DFT code and BoltzTraP2 26.3.1"}, "notes": ["A carrier's mass is the harmonic mean over directions.", "The distance to the next band is the least at one k-point, among the states within 0.1 eV of the edge.", "A density-of-states mass gives the effective density of states at 300 K, and can lie under the conductivity mass where a band isn't parabolic.", "Values are capped at 50 mₑ. A heavier mass is only rough, and the interpolation's noise can make it far too light.", "Coordinates of k are in the reciprocal axes of the conventional cell.", "The remaining notes are on the crystal's structure and ground state.", "In a crystal of molecules, the gap in r²SCAN+rVV10 was typically 35 to 45% narrower than by G₀W₀ in our tests."], "caution": "Some of these results are doubtful; see the notes after them.", "values": {"electron_mass_mₑ": 12, "electron_masses_by_direction_mₑ": {"at 19° from [10−1]": 7.0, "at 2° from [101]": 16, "along b": 24}, "electron_density_of_states_mass_mₑ": 10, "effective_density_of_conduction_states_at_300_K_per_cm3": 8.2e+20, "conduction_bottom_at": "zone-boundary point k = (0.5, 0, 0)", "distance_to_the_next_conduction_band_eV": 0.0, "hole_mass_mₑ": 46, "hole_masses_by_direction_mₑ": {"along b": 28, "at 16° from [101]": 43, "at 5° from [10−1]": "over 50"}, "hole_density_of_states_mass_mₑ": 18, "effective_density_of_valence_states_at_300_K_per_cm3": 1.9e+21, "valence_top_at": "zone-boundary point k = (0.5, 0, 0)", "distance_to_the_next_valence_band_eV": 0.0}, "structure": {"cell": {"a": 6.131, "b": 13.152, "c": 8.823, "beta": 104.99}, "sites": [["C", "4e", 0.0723, 0.2015, 0.4017], ["C", "4e", 0.089, 0.1959, 0.8753], ["C", "4e", 0.2288, 0.0302, 0.3918], ["C", "4e", 0.2329, 0.1371, 0.3649], ["C", "4e", 0.403, 0.1762, 0.3027], ["C", "4e", 0.4103, 0.2202, 0.7803], ["H", "4e", 0.0278, 0.64, 0.6015], ["H", "4e", 0.0613, 0.6725, 0.0508], ["H", "4e", 0.2614, 0.0798, 0.8044], ["H", "4e", 0.4618, 0.6836, 0.7653], ["H", "4e", 0.4706, 0.6271, 0.2244], ["O", "4e", 0.2381, 0.5385, 0.2882], ["O", "4e", 0.2716, 0.5271, 0.5397], ["O", "4e", 0.268, 0.6751, 0.429], ["N", "4e", 0.2338, 0.5565, 0.9138], ["N", "4e", 0.2551, 0.1603, 0.8168], ["N", "4e", 0.2601, 0.5807, 0.4217]], "relaxed_in": "r²SCAN+rVV10", "starting_structure": "a measured one from the Crystallography Open Database"}, "ground_state": {"method": "r²SCAN+rVV10", "program": "dft", "energy_above_hull_meV_per_atom": 482, "magnetic_order": "none"}, "notes_on_the_results": {"notes": ["Holes, whose edge lies at the zone-boundary point k = (0.5, 0, 0): 27.5 mₑ along b, 43.3 at 16° from [101] and 160 at 5° from [10−1], with a harmonic mean of 45.6. Their density-of-states mass, with all bands and valleys, is 17.8 mₑ. At the edge's own wavevector, the next band lies 0.05 eV lower. Among the states within 0.1 eV of the edge, that vertical distance falls to zero.", "A check of the slopes at some points suggests that the interpolation makes the holes about 8% too light.", "The remaining notes are on the crystal's structure and ground state.", "Its volume ends 8% smaller than in the measured structure from which it began. The calculation leaves out thermal and zero-point expansion."], "on_the_method": {"known_error": "We have no test on crystals of molecules or on bands as narrow as its electrons' and holes', whose masses depend strongly on the functional, and whose real carriers often hop as small polarons."}}, "run_times": {"this_property": ["r²SCAN+rVV10 single point with band energies, 5 runs (68 atoms, 12 k-points): from 12 s (bands at 5 k-points) to 3.4 min (bands at 154 k-points) on 16 vCPUs (Intel Xeon), summing to 9.2 min.", "BoltzTraP2, band interpolation and Boltzmann transport (68 atoms, 8 bands, 159 irreducible k-points): 3 s on 4 vCPUs (AMD EPYC).", "Together these used 2.4 vCPU-hours."]}}